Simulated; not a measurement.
{"formula": "SrYAuTe3", "space_group": "P2_1/m", "property": "effective masses", "method": {"name": "r²SCAN+rVV10 without spin–orbit coupling or phonons, as the bare bands' conductivity masses, averaged over each edge's carriers at 300 K", "program": "The DFT code and BoltzTraP2 26.3.1", "known_error": "In our tests against HSE06 with spin–orbit coupling, r²SCAN's mean masses were 8% off for the electrons of 12 semiconductors and 13% off for the holes of nine, which were mostly too light."}, "notes": ["A carrier's mass is the harmonic mean over directions.", "The distance to the next band is the least at one k-point, among the states within 0.1 eV of the edge.", "Spin–orbit coupling on its heavy atoms can change the masses markedly.", "Coordinates of k are in the reciprocal axes of the conventional cell.", "The remaining notes are on the crystal's structure and ground state.", "Without spin–orbit coupling, a narrow gap in r²SCAN+rVV10 of a compound of Sb, Te, Hg or Tl can be too wide as well as too narrow.", "With spin–orbit coupling a gap in r²SCAN+rVV10 is usually too narrow, so it needn't be nearer the real one than the gap without."], "values": {"electron_mass_mₑ": 0.37, "electron_masses_by_direction_mₑ": {"at 7° from the normal to the bc plane": 0.23, "along b": 0.32, "at 7° from c": 1.4}, "electron_density_of_states_mass_mₑ": 0.46, "effective_density_of_conduction_states_at_300_K_per_cm3": 7.8e+18, "conduction_bottom_at": "zone-boundary point k = (0, 0, 0.5)", "distance_to_the_next_conduction_band_eV": 0.26, "hole_mass_mₑ": 0.39, "hole_masses_by_direction_mₑ": {"along b": 0.16, "at 9° from the normal to the bc plane": 1.0, "at 9° from c": 2.1}, "hole_density_of_states_mass_mₑ": 0.63, "effective_density_of_valence_states_at_300_K_per_cm3": 1.3e+19, "valence_top_at": "Γ", "distance_to_the_next_valence_band_eV": 0.28}, "structure": {"cell": {"a": 8.578, "b": 4.353, "c": 10.217, "beta": 104.07}, "sites": [["Sr", "2e", 0.2099, 0.25, 0.2756], ["Y", "2e", 0.6832, 0.25, 0.1679], ["Au", "2e", 0.0859, 0.25, 0.5896], ["Te", "2e", 0.076, 0.25, 0.8595], ["Te", "2e", 0.5748, 0.25, 0.8529], ["Te", "2e", 0.7264, 0.25, 0.4704]], "relaxed_in": "r²SCAN+rVV10", "starting_structure": "a calculated one from the Alexandria database"}, "ground_state": {"method": "r²SCAN+rVV10", "program": "dft", "energy_above_hull_meV_per_atom": 13, "magnetic_order": "none"}, "run_times": {"this_property": ["r²SCAN+rVV10 single point with band energies, 6 runs (12 atoms, 60 k-points): from 13 s (bands at 46 k-points) to 24 s (bands at 320 k-points) on 16 vCPUs (AMD EPYC), summing to 2.1 min.", "BoltzTraP2, band interpolation and Boltzmann transport (12 atoms, 4 bands, 660 irreducible k-points): 20 s on 4 vCPUs (AMD EPYC).", "Together these used 34 vCPU-minutes."]}}